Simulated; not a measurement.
{"formula": "Ta2Mn3Fe", "space_group": "R-3m", "property": "orbital make-up of the electronic states", "method": {"name": "r²SCAN, with Löwdin's projections of the states", "program": "our DFT code", "known_error": "In our tests on 61 crystals, our DFT code and VASP agreed within 0.05 eV on a centre and 1 point on a share nine times in ten, but another choice of orbitals often changes a share by 10 to 60% of itself, and typically moves a centre by 0.1 eV, or by 0.3 for an early metal's d and 0.7 for a metal's p."}, "notes": ["Our DFT code projects the states on free atoms' orbitals, made orthogonal by Löwdin's method, and our own script averages over energy, so counts and shares are approximate.", "A shell's centre is the mean energy of the middle 80% of its filled states, over all its element's atoms, and its marks are the means around their 10% and 90% points. Its count includes its share of the bonds, so a formally empty shell has one too.", "Energies are from the Fermi level, and states are counted down to −12 eV, or −17 for Ta 5d. A shell may have gaps between its marks, so its centre is a mean and needn't be a level. Weight in a distant band can pull a mark far out, and the centre too.", "Densities of states are of both spins, and are converged to about 5%, except beside narrow peaks and in dips. Those at the Fermi level are averaged over about 0.1 eV, so beside a steep edge they take in its tail.", "The rest of the states lies in shells that aren't named, such as most elements' outer s, or in no orbital, as between the atoms. Most metals' empty p shells aren't projected on, so their neighbours' counts and shares take in part of that weight.", "These states are calculated without spin–orbit coupling, which would split Ta 5d.", "The remaining notes are on the crystal's structure and ground state.", "r²SCAN puts the magnetic metals Cr, Fe and Co too low in energy beside many of their compounds, so one that has been made can seem unstable, most of all where that element is among its competing phases.", "r²SCAN can give a metal moments that are too large, or that the real one lacks, and can choose the wrong order."], "caution": "The crystal's structure or ground state is in some doubt; see the notes after the results.", "structure": {"cell": {"a": 4.875, "c": 11.889}, "sites": [["Ta", "6c", 0, 0, 0.3749], ["Mn", "9d", 0.5, 0, 0.5], ["Fe", "3a", 0, 0, 0]], "relaxed_in": "r²SCAN", "starting_structure": "a calculated one from the Alexandria database"}, "values": {"filled_shells": {"Ta 5d": {"electrons_per_atom": 4.1, "centre_eV": -2.39, "lower_mark_eV": -4.6, "upper_mark_eV": -0.6}, "Mn 3d": {"electrons_per_atom": 5.8, "centre_eV": -2.33, "lower_mark_eV": -4.3, "upper_mark_eV": -0.7}, "Fe 3d": {"electrons_per_atom": 6.8, "centre_eV": -2.5, "lower_mark_eV": -4.4, "upper_mark_eV": -0.8}}, "states_at_the_fermi_level_per_eV_per_atom": 0.89, "mean_states_per_eV_per_atom_in_ranges_from_the_fermi_level": {"−1.5 to 0 eV": 1.15, "−0.3 to 0 eV": 0.89, "0 to 0.3 eV": 0.86, "0 to 1.5 eV": 1.0}, "shares_at_the_fermi_level_percent": {"Mn 3d": 47, "Ta 5d": 28, "Fe 3d": 12, "the rest": 13}, "states_at_the_fermi_level_per_eV_per_atom_of_its_element": {"Ta 5d": 0.75, "Mn 3d": 0.84, "Fe 3d": 0.63}}, "ground_state": {"method": "r²SCAN", "program": "our DFT code", "energy_above_hull_meV_per_atom": 41, "magnetic_order": "antiferromagnetic", "kind_of_order_is_decided_in_this_method": false}, "notes_on_the_results": {"notes": ["Within 1.5 eV of the Fermi level the density of states, per eV and atom and averaged over about 0.1 eV, is highest (1.82) at −1.45 eV. Within 1.5 eV of the Fermi level it is lowest (0.70) at −0.55 eV.", "The remaining notes are on the crystal's structure and ground state.", "Another structure of this formula, one built by analogy with a form of Nb₂Mn₃Fe, in space group P6_3/mmc, lies 17 meV per atom below the crystal.", "The magnetic order is undecided, since the lowest states are too close to rank with confidence.", "In its magnetic order, a distortion strains the crystal by up to 1.3% and shifts atoms by up to 0.05 Å, which is averaged out in the structure that is given."]}, "run_times": {"this_property": ["Our DFT code, r²SCAN single point with density of states (12 atoms, 405 k-points, 2,304-point k-mesh for the density of states, spin-polarised): 3.3 min on 16 vCPUs (Intel Xeon)."]}}